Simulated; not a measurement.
{"formula": "Li5NpO6", "space_group": "C2/m", "property": "spin–orbit splittings at the band edges", "method": {"name": "r²SCAN with spin–orbit coupling", "program": "dft", "known_error": "In our tests on 11 semiconductors with no atom heavier than tellurium, r²SCAN's split-off energies were typically 5% under the measured ones (in Carrier and Wei, arXiv:cond-mat/0403409), while its gaps are usually too narrow, and its spin splittings have had only one test against measurement (Sakano et al., arXiv:1205.3005)."}, "notes": ["The bands, and so the gap, were made self-consistent with spin–orbit coupling, with no atom moved.", "The crystal has an inversion, which with time reversal keeps every level twofold, so no band's spins are split.", "Coordinates of k are in the reciprocal axes of the conventional cell.", "The remaining notes are on the crystal's structure and ground state.", "Where empty 5f levels set the gap, that in r²SCAN can be far narrower than a hybrid functional's, and we haven't tested it against measurement.", "With spin–orbit coupling a gap in r²SCAN is usually too narrow, so it needn't be nearer the real one than the gap without."], "structure": {"cell": {"a": 5.183, "b": 9.032, "c": 5.132, "beta": 109.04}, "sites": [["Li", "2a", 0, 0, 0], ["Li", "4g", 0, 0.3145, 0], ["Li", "4h", 0, 0.1675, 0.5], ["Np", "2d", 0, 0.5, 0.5], ["O", "4i", 0.2612, 0, 0.7307], ["O", "8j", 0.2379, 0.3416, 0.7425]], "relaxed_in": "r²SCAN", "starting_structure": "a calculated one from the Alexandria database"}, "values": {"r²SCAN_gap_without_the_coupling_eV": 1.19, "r²SCAN_gap_with_the_coupling_eV": 1.01, "valence_top_at": "near k = (0.4, 0, −0.36)", "conduction_bottom_at": "zone-boundary point k = (0.5, 0.5, −0.5)", "valence_spin_splitting_meV": 0, "valence_spin_splitting_coefficient_α_eV_Å": 0, "conduction_spin_splitting_meV": 0, "conduction_spin_splitting_coefficient_α_eV_Å": 0}, "ground_state": {"method": "r²SCAN", "program": "dft", "energy_above_hull_meV_per_atom": 0, "magnetic_order": "none"}, "notes_on_the_results": {"notes": ["Without the coupling, neither edge is a threefold level that lies clear of the other bands, so no split-off energy is given."]}, "run_times": {"this_property": ["r²SCAN+SOC single point with band energies (12 atoms, 100 k-points, with a search for the band edges over many further k-points): 40 s on 16 vCPUs (AMD EPYC)."]}}